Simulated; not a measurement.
{"formula": "Zn2WO4", "space_group": "C2/c", "property": "dielectric response", "method": {"name": "r²SCAN+U (U = 3 eV on W) perturbation theory, at 0 K", "program": "dft", "known_error": "In our tests against measurements, in r²SCAN without a U, electronic permittivities over 5, in transition metals' compounds, were typically 16% too high (12 crystals), and static ones under 20 in those compounds were 13% off (10, mostly measured at room temperature)."}, "notes": ["In our tests on crystals that have gaps under 1.5 eV and no Pb or Bi, the electronic permittivity was up to 40% off.", "The indices and the reflectance, at normal incidence, hold well below the gap and above the vibrations, and the polarisability is by Clausius and Mossotti's relation. A single permittivity is a mean over directions, and the single index and the reflectance follow from the mean electronic permittivity. The principal indices are listed lowest first, and the birefringence is their spread.", "Tensors have x along a and y in the plane of a and b, and a Born tensor is that of the atom at its site's listed position, with a row for each direction of the field. An element's sites are numbered in the structure's order.", "The listed frequencies are harmonic, at Γ and transverse, with each degenerate set given once. Stability away from Γ wasn't calculated.", "The values leave out spin–orbit coupling.", "The remaining notes are on the crystal's structure and ground state.", "In our tests on oxides, the gap in r²SCAN with a U missed measured ones by 0.5 eV on average, and was about as often too wide as too narrow."], "caution": "Some of these results are doubtful; see the notes after them.", "structure": {"cell": {"a": 7.931, "b": 10.896, "c": 4.792, "beta": 115.26}, "sites": [["Zn", "8f", 0.1431, 0.1197, 0.4663], ["W", "4e", 0, 0.6028, 0.25], ["O", "8f", 0.1516, 0.4501, 0.1587], ["O", "8f", 0.1515, 0.2948, 0.6766]], "relaxed_in": "r²SCAN+U (U = 3 eV on W)", "starting_structure": "a calculated one from the Open Quantum Materials Database"}, "values": {"static_permittivity": 19.6, "electronic_permittivity": 6.33, "ionic_permittivity": 13.3, "refractive_index": 2.52, "principal_refractive_indices": [2.398, 2.478, 2.664], "birefringence": 0.266, "reflectance_below_the_gap": 0.186, "electronic_polarisability_Å3_per_formula_unit": 14.3, "static_permittivity_tensor": [[25.7, 0, -8.0], [0, 15.2, 0], [-8.0, 0, 18.0]], "electronic_permittivity_tensor": [[6.61, 0, -0.48], [0, 5.75, 0], [-0.48, 0, 6.63]], "born_charges_e": [{"site": "Zn", "mean": 1.8, "tensor": [[1.97, -0.17, 0.13], [-0.07, 1.71, 0.18], [0.45, -0.13, 1.73]]}, {"site": "W", "mean": 6.33, "tensor": [[6.52, 0, -0.93], [0, 5.57, 0], [-1.72, 0, 6.89]]}, {"site": "O1", "mean": -2.6, "tensor": [[-1.88, 0.55, -0.33], [0.33, -2.02, -0.87], [-0.48, -0.76, -3.89]]}, {"site": "O2", "mean": -2.37, "tensor": [[-3.35, 1.39, 0.66], [1.08, -2.48, -0.58], [0.89, -0.94, -1.28]]}], "infrared_active_frequencies_cm-1": [72, 92, 102, 107, 181, 218, 225, 237, 282, 293, 352, 385, 407, 451, 607, 704, 754, 862], "permittivity_that_each_adds": [0.31, 0.25, 4.67, 1.62, 0.91, 0.24, 0.09, 2.13, 0.0, 0.16, 0.56, 0.05, 0.18, 0.25, 1.0, 0.27, 0.55, 0.04], "other_optical_frequencies_cm-1": [72, 88, 94, 107, 113, 145, 187, 195, 224, 232, 288, 305, 329, 340, 363, 462, 497, 697, 702, 808, 877], "highest_polar_longitudinal_frequency_cm-1": 878}, "ground_state": {"method": "r²SCAN+U", "program": "dft", "energy_above_hull_meV_per_atom": 133, "magnetic_order": "none"}, "notes_on_the_results": {"notes": ["The k-mesh may be coarse for the vibrations. It wasn't refined further, since a small error in their forces would change the static permittivity by under 4%.", "Of the 13.3 that the ions add to the mean permittivity, 4.67 comes from the vibration at 102 cm⁻¹ (kinetic energy 66% Zn, 18% O and 17% W), 2.13 from that at 237 cm⁻¹ (72% O and 25% W) and 1.62 from that at 107 cm⁻¹ (71% Zn, 17% O and 12% W). The lowest vibration that adds 0.1 or more is at 72 cm⁻¹ (94% Zn), and adds 0.31. The polar vibrations' mean frequency, weighted by what each adds and taken over inverse squares, is 131 cm⁻¹.", "The lowest optical vibration's kinetic energy is 94% Zn, and the highest one's 96% O.", "The structure's symmetry forbids piezoelectricity.", "The remaining notes are on the crystal's structure and ground state.", "The lowest calculated mixture of competing phases rests on the fitted energy of W, with which that metal's compounds are usually off by 0.1 eV for each of its atoms, and seldom by over 0.3. Alloys and other metal-rich compounds of W are left out in r²SCAN+U, and one of them might lower the mixture."]}, "run_times": {"this_property": ["r²SCAN+U DFPT Γ-point phonons, permittivity and Born charges with their ground state (14 atoms, 80 k-points, 640-point k-mesh for the field's response in a reduced basis): 9.3 min on 16 vCPUs (AMD EPYC)."]}}